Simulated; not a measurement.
{"formula": "ZnGaON", "space_group": "Pmc2_1", "property": "surface energy and band edges", "of": {"face": "(0 1 0)", "termination": "O, with Ga at 0.11 Å beneath it as cut"}, "method": {"name": "r²SCAN on a slab, with HSE06 for the band edges that are marked so", "program": "dft", "known_error": "In our tests on ten faces, ionisation energies were on average 0.4 eV off in HSE06 and 0.8 in r²SCAN, and up to 1.1 and 1.7 too low (MgO), and seven faces' affinities 0.3 and 0.4 eV off on average, and up to 0.9 and 1.2; the surface energy is untested."}, "notes": ["The band edges are the crystal's own, and leave out the face's states in the gap.", "The cut breaks 12.0 Ga–O (1.93 Å) bonds per nm², for the two new faces together.", "The slab is bare and stoichiometric. A learned potential (PET-OMat) chose its cut and starting positions, from which r²SCAN relaxed it, with its middle held. A reconstruction may have been missed.", "The remaining notes are on the crystal's structure and ground state.", "The gap of an oxide of Zn, Cd, In or tetravalent Sn in r²SCAN is often half the real one."], "structure": {"cell": {"a": 3.203, "b": 5.593, "c": 5.199}, "sites": [["Zn", "2a", 0, 0.1532, 0], ["Ga", "2b", 0.5, 0.329, 0.4868], ["O", "2b", 0.5, 0.3481, 0.8582], ["N", "2a", 0, 0.1821, 0.3791]], "relaxed_in": "r²SCAN", "starting_structure": "a calculated one from the Open Quantum Materials Database", "slab": {"atoms": 32, "thickness_A": 22.4, "surface_cell": {"a": 3.2, "b": 5.2, "gamma": 90.0}}}, "values": {"surface_energy_J_per_m2": 1.3, "ionisation_energy_eV": 5.88, "electron_affinity_eV": 4.21, "ionisation_energy_hse06_eV": 6.45, "electron_affinity_hse06_eV": 3.78, "gap_at_face_eV": 1.51, "filled_surface_states_above_valence_top_eV": 0.16, "tensile_surface_stress_averaged_over_directions_N_per_m": -1.6, "outer_atoms_move_out_from_slab_middle_A": {"O": -0.09}}, "ground_state": {"method": "r²SCAN", "program": "dft", "energy_above_hull_meV_per_atom": 42, "magnetic_order": "none"}, "notes_on_the_results": {"notes": ["The remaining notes are on the crystal's structure and ground state.", "The crystal lies 42 meV per atom above another structure of this formula, one from our own calculations in space group P3m1."]}, "run_times": {"this_property": ["The learned potential PET-OMat, first guess at the structure, which DFT may not use (8 atoms): 15 s on 4 vCPUs (AMD EPYC).", "The learned potential PET-OMat, screening and relaxations of candidate slabs, 4 runs (at most 128 atoms): from 41 s (1 face) to 3.5 min (13 faces) on 16 vCPUs, summing to 6.0 min.", "r²SCAN relaxation in a fixed cell, 7 runs (cell with vacuum): from 12 s (24 atoms, 20 k-points, 4 steps) to 3.7 min (80 atoms, 30 k-points, 5 steps) on 16 vCPUs (Intel Xeon), summing to 7.0 min.", "r²SCAN single point, 10 runs: from 10 s (8 atoms, 147 k-points) to 64 s (32 atoms, 16 k-points, cell with vacuum) on 4 vCPUs (Intel Xeon), summing to 4.5 min.", "r²SCAN single point, 15 runs: from 23 s (48 atoms, 12 k-points, cell with vacuum) to 8.3 min (80 atoms, 72 k-points, cell with vacuum) on 16 vCPUs (Intel Xeon), summing to 34 min.", "r²SCAN single point with band energies, 2 runs (cell with vacuum): 38 s (32 atoms, 28 k-points, bands at 37 k-points) and 47 s (48 atoms, 16 k-points, bands at 22 k-points) on 16 vCPUs (Intel Xeon).", "r²SCAN single point with band energies (8 atoms, 108 k-points, bands at 1 k-point): 7 s on 4 vCPUs (Intel Xeon).", "HSE06 single point with band energies (8 atoms, 108 k-points, bands at 1 k-point): 12 s on 16 vCPUs (Intel Xeon).", "HSE06 single point, 3 runs (cell with vacuum): from 64 s (24 atoms, 12 k-points) to 4.2 min (48 atoms, 12 k-points) on 16 vCPUs (Intel Xeon), summing to 6.3 min.", "Together these used 15 vCPU-hours.", "These runs were for 6 cuts of its faces together."]}}